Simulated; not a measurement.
{"formula": "HfCrGe", "space_group": "P-62m", "property": "relaxed structure and formation energy", "method": {"name": "r²SCAN", "program": "dft", "known_error": "On magnetic metals in our tests, it missed measured formation enthalpies by 0.08 eV per atom and volumes by 2% on average. Its competing phases and elements may have used any of our builds. Put on one zero, their energies agreed within 0.13 meV per atom in nine of ten, but about one magnetic run in fifty ended in another state."}, "notes": ["A learned potential took the relaxation's first steps, and DFT finished it. No distortion of lower symmetry was looked for, except any that an order of spins or orbitals brings, so the crystal may be unstable against one.", "The values with spin–orbit coupling rest on a further run, with no atom moved and the spins started along c. All the others leave it out.", "The hull is built from a list of measured and predicted phases of these elements, in the same method. Most of those were relaxed by a learned potential and then loosely by DFT, which in a few left the potential's cell as it was.", "In our tests the cohesive energies of 22 transition metals missed by 0.4 eV per atom on average, and a compound carries its elements' errors in proportion.", "The states at the Fermi level are averaged over about 0.1 eV.", "A label such as Ge1 counts that element's sites, in the structure's order.", "The formation energy is relative to hcp Hf, antiferromagnetic bcc Cr and diamond Ge.", "r²SCAN puts the magnetic metals Cr, Fe and Co too low in energy beside many of their compounds, so one that has been made can seem unstable, most of all where that element is among its competing phases. In our tests, the formation energies of CoSb, Co₂P, Zr₂Co, HfCo₂, FeGe, FeSi and Cr₃Si lay about 0.1 to 0.2 eV per atom above measured ones, but those of Pt's alloys with Cr or Fe (CrPt₃, FePt, FePt₃ and Fe₃Pt) lay about as far below.", "r²SCAN can give a metal moments that are too large, or that the real one lacks, and can choose the wrong order."], "caution": "Some of these results are doubtful; see the notes after them.", "values": {"formation_energy_eV_per_atom": -0.482, "energy_above_hull_meV_per_atom": 40, "cohesive_energy_eV_per_atom": 5.06, "band_gap_eV": 0.0, "states_at_fermi_level_per_eV_per_atom": 0.45, "unenhanced_sommerfeld_coefficient_mJ_per_K2_per_mol_of_atoms": 1.06, "density_g_per_cm3": 10.24, "volume_Å3_per_atom": 16.39, "magnetic_order": "ferromagnetic", "kind_of_order_is_decided_in_this_method": true, "net_moment_μB_per_formula_unit": 2.04, "formation_energy_with_spin_orbit_eV_per_atom": -0.482, "band_gap_with_spin_orbit_eV": 0.0, "states_at_fermi_level_with_spin_orbit_per_eV_per_atom": 0.46, "dimensions_of_bonding": 3, "is_polar": false, "nearest_neighbours_Å": {"Cr–Ge": 2.49, "Hf–Ge": 2.76}, "neighbours": {"Hf": "5 Ge (4 at 2.76 and 1 at 2.78 Å), 6 Cr (2 at 2.98 and 4 at 3.05 Å) and 4 Hf at 3.55 Å", "Cr": "4 Ge (2 at 2.49 and 2 at 2.61 Å), 2 Cr at 2.87 Å and 6 Hf (2 at 2.98 and 4 at 3.05 Å)", "Ge1": "6 Cr at 2.49 Å and 3 Hf at 2.78 Å", "Ge2": "3 Cr at 2.61 Å and 6 Hf at 2.76 Å"}, "shortest_distances_of_other_pairs_Å": {"Ge–Ge": 3.71}, "lowest_mixture_of_other_formulas": [{"formula": "Hf5Ge4", "space_group": "Pnma", "share_of_atoms": 0.5, "formation_energy_eV_per_atom": -0.763, "structure_is_from": "the Materials Project"}, {"formula": "Cr", "share_of_atoms": 0.278}, {"formula": "HfCrGe2", "space_group": "Pbam", "share_of_atoms": 0.222, "formation_energy_eV_per_atom": -0.4, "structure_is_from": "the Materials Project"}], "energy_above_that_mixture_meV_per_atom": -11}, "structure": {"cell": {"a": 6.774, "c": 3.711}, "sites": [["Hf", "3f", 0.4104, 0, 0], ["Cr", "3g", 0.7555, 0, 0.5], ["Ge", "1a", 0, 0, 0], ["Ge", "2d", "1/3", "2/3", 0.5]], "relaxed_in": "r²SCAN", "before_relaxation": {"source": "a calculated one from the Alexandria database", "space_group": "P-62m", "cell": {"a": 6.78, "c": 3.677}, "sites": [["Hf", "3f", 0.4089, 0, 0], ["Cr", "3g", 0.7553, 0, 0.5], ["Ge", "1a", 0, 0, 0], ["Ge", "2d", "1/3", "2/3", 0.5]]}}, "notes_on_the_results": {"notes": ["The crystal lies 40 meV per atom above another structure of this formula, one from our own calculations in space group I4/mmm. That structure has a formation energy of −0.522 eV per atom and 16.8 Å³ per atom, and is listed with 6 atoms in its primitive cell. On its own mesh of k-points, that structure's gap is zero in r²SCAN.", "The relaxed crystal is itself among the listed phases, one built by analogy with a form of HfMnGe."]}, "run_times": {"relaxation_and_ground_state": ["The learned potential PET-OMat, first guess at the structure, which DFT may not use (9 atoms): 11 s on 4 vCPUs (AMD EPYC).", "r²SCAN single point, 9 runs: from 15 s (9 atoms, 112 k-points, spin-polarised) to 55 s (9 atoms, 832 k-points, spin-polarised) on 4 vCPUs (AMD EPYC), summing to 4.9 min.", "r²SCAN single point, 8 runs (spin-polarised): from 20 s (18 atoms, 180 k-points, light settings) to 49 s (18 atoms, 270 k-points) on 16 vCPUs (AMD EPYC), summing to 4.0 min.", "r²SCAN relaxation, 6 runs (spin-polarised): from 19 s (9 atoms, 396 k-points, 7 steps) to 87 s (18 atoms, 120 k-points, 7 steps) on 16 vCPUs (AMD EPYC), summing to 4.3 min.", "r²SCAN single point with band energies (9 atoms, 832 k-points, bands at 148 k-points, spin-polarised): 31 s on 16 vCPUs (AMD EPYC).", "r²SCAN single point with density of states (9 atoms, 200 k-points, 1,600-point k-mesh for the density of states, spin-polarised): 17 s on 16 vCPUs (AMD EPYC).", "r²SCAN+SOC single point with density of states (9 atoms, 200 k-points, 1,600-point k-mesh for the density of states): 43 s on 16 vCPUs (AMD EPYC).", "Together these used 3.0 vCPU-hours."]}}